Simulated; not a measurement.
{"step": "CH3CH* → CH3* + CH*", "face": "W(110)", "about": "Part of a network of reactions for the thermal atomic layer deposition of W on itself. The slab was cut from the crystal at rev-vdW-DF2's lattice (a = 3.172 Å), and is 6.7 Å thick, with its lowest 50% of atoms held. In rev-vdW-DF2's tests of this slab with Cl, CO and an adatom, a finer k-mesh than the energies' moved an energy of adsorption by up to 0.04 eV (2.1%), a wider cell (where the site was the same) by 0.010 eV (0.5%), and more held layers by 0.02 eV (0.8%), where the percentages are of those energies' mean size.", "method": "Plane-wave PAW DFT in our DFT code. rev-vdW-DF2 made the structures and vibrations, from starts that learned potentials proposed, and r²SCAN+rVV10, optB88-vdW and RPBE are single points on those structures. optB88-vdW is close kin to rev-vdW-DF2, so their agreement shows little, and RPBE has no dispersion, so it binds large fragments too weakly. A star marks what is adsorbed. Each fragment is alone in its cell on a clean face, where a film that grows is crowded and rough. Energies are electronic, with no zero-point energy unless they say so. The slab is W64, with its lowest 32 atoms held, in a cell of 1.14 nm² by 22.5 Å, with a dipole correction. Its k-mesh is 3×3 for structures and 3×3 for energies, which are extrapolated from a Gaussian smearing of 0.2 eV. Each energy had a search for lower electronic states. rev-vdW-DF2's also tested for a magnet, and the other methods have spin only where it found one. Wavenumbers are with the slab held still, so by the reduced mass the stretch of a bond to one of its atoms is too low, by up to about half where that atom is much the lighter. Reactants and products are each at their lowest found, and apart, from runs that aren't among those timed here. Atoms count as bonded within 1.22 times the sum of their covalent radii plus 0.1 Å, and hollows of different stacking aren't told apart.", "search": "The learned potential PET-MAD began 18 scans and 40 guesses with the bonds half made, and refined the lowest, which it also tried at 24 other places. Another learned potential climbed from 32 copies of the lowest tops. DFT tried 2 of the lowest paths, and a lower one may exist. Moves between sites and conformers are taken to be faster than the step. One calculator jumped between all these structures, which is the likely cause of any warning on its trajectory's energy.", "known_errors": ["Against 15 barriers of small molecules on Ru, Rh, Ir and NiAl, derived from measurements (three are those of functionals that match molecular beams, one of them RPBE), the mean absolute error was 0.41 eV (46% of the mean size) in rev-vdW-DF2, 0.50 (55%) in r²SCAN+rVV10, 0.35 (39%) in optB88-vdW and 0.16 (18%) in RPBE. On average rev-vdW-DF2 put the 7 from the gas 0.56 eV (77%) too low, the 5 splittings on the surface 0.29 eV (31%) too low and the 3 recombinations 0.28 eV (22%) too high. In rev-vdW-DF2, 29 differences between them of over 0.2 eV (0.87 on average) were 58% off, and 86% had the right sign. So rev-vdW-DF2 missed our pass mark (0.2 eV and 25%, with differences under 50% off and 85% right in sign). RPBE met it. Trends between faces are barely tested. No measured case had a halogen, a precursor or a large ligand, or was on Mo or a silicide.", "A random 162 steps were searched again on PET-MAD alone, about three times as hard and from another seed. In rev-vdW-DF2 its top was over 0.1 eV lower (about 14% of a typical barrier) in 24, and that much higher in 11. Only 10 of the lower ones were converged saddles that lead to the products, and those were at most 0.5 eV lower.", "As a test of the program alone, VASP made r²SCAN+rVV10 single points on the same structures for 1099 steps of smaller fragments without spin. Its barriers differed from our DFT code's by a mean 0.004 eV (0.6% of their mean size), and by at most 0.03."], "outcome": "The top is a saddle that was converged on DFT's forces, with a negative curvature along its mode. DFT relaxations from its two sides gave the structures before and after it. Those could stop at 0.05 eV/Å, so either may be a shelf and no true minimum.", "top_above_the_reactants_eV": {"rev-vdW-DF2": 0.9, "r²SCAN+rVV10": 0.93, "optB88-vdW": 0.87, "RPBE": 0.87, "range": "0.06 eV, 7% of their mean size (0.06 eV without RPBE)"}, "reaction_energy_eV": {"rev-vdW-DF2": -1.0, "r²SCAN+rVV10": -1.22, "optB88-vdW": -0.97, "RPBE": -0.98, "range": "0.25 eV, 24% of their mean size (0.25 eV without RPBE)", "signs": "agree"}, "rates": {"about": "By transition-state theory, at kT/h over the highest in free energy of the top and the two sides, with no tunnelling, diffusion or count of equivalent paths. Where two fragments meet, a constant is per site, and is to be multiplied by both coverages. The adsorbate's atoms vibrate harmonically on a rigid slab, with imaginary modes and those under 50 cm⁻¹ raised to that, which understates the entropy of what is loosely bound.", "°C": [200, 300, 400], "forward": {"rev-vdW-DF2_zero_point_change_to_the_top_eV": -0.07, "rev-vdW-DF2_prefactor_over_the_top_at_300_°C_per_s": "1.9e+13", "log10_rate_constant_per_s": {"rev-vdW-DF2": [4.4, 6.0, 7.2], "r²SCAN+rVV10": [4.0, 5.7, 6.9], "optB88-vdW": [4.7, 6.3, 7.4], "RPBE": [4.7, 6.3, 7.4], "range": [0.7, 0.6, 0.5], "range_without_RPBE": [0.7, 0.6, 0.5]}}, "backward": {"rev-vdW-DF2_zero_point_change_to_the_top_eV": 0.02, "rev-vdW-DF2_prefactor_over_the_top_at_300_°C_per_s": "1.4e+13", "log10_rate_constant_per_s": {"rev-vdW-DF2": [-7.3, -3.7, -1.2], "r²SCAN+rVV10": [-10.1, -6.0, -3.1], "optB88-vdW": [-6.7, -3.2, -0.7], "RPBE": [-6.8, -3.3, -0.8], "range": [3.4, 2.8, 2.4], "range_without_RPBE": [3.4, 2.8, 2.4]}}}, "in_rev-vdW-DF2": {"apart": {"CH3CH*": "C to 3 W; H to 1 W (×2); C to 1 W", "CH3*": "C to 3 W", "CH*": "C to 4 W"}, "along_the_path": {"before": {"eV_against_the_top_on_the_structures_mesh": -0.85, "parting_C1–C3_Å": 1.52, "bonded": "C to 3 W; H to 1 W (×2); C to 1 W"}, "top": {"eV_against_the_top_on_the_structures_mesh": 0.0, "parting_C1–C3_Å": 2.05, "bonded": "C to 3 W; C to 1 W; H to 1 W"}, "after": {"eV_against_the_top_on_the_structures_mesh": -1.87, "parting_C1–C3_Å": 3.48, "bonded": "C to 4 W; C to 3 W"}}, "at_the_top": {"bonds_to_the_slab_Å": {"C1–W(s)": [2.14, 2.14, 2.28], "C3–W(s)": [2.27], "H6–W(s)": [2.15]}, "own_bonds_Å": {"C1–H2": 1.1, "C3–H4": 1.09, "C3–H5": 1.09, "C3–H6": 1.14}, "bader_charge_e": -0.97, "bader_charges_e": {"C1": -0.88, "H2": 0.08, "C3": -0.25, "H4": 0.04, "H5": 0.04, "H6": 0.0}, "work_function_eV": {"clean": 5.02, "with_it": 4.6}, "d_band_centre_of_the_bonded_atoms_when_clean_eV": 0.0, "largest_move_of_a_slab_atom_Å": 0.16, "wavenumbers_cm-1": "525i 145 201 248 281 423 489 525 699 739 970 1162 1259 1393 2501 2995 3019 3100", "structure_Å": "C1 0.00 0.00 1.37; H2 -0.36 0.25 2.38; C3 1.44 -1.02 2.42; H4 1.83 -0.17 2.99; H5 0.77 -1.67 2.99; H6 2.33 -1.65 2.09; W(s) 1.58 -1.12 0.16; W(s) 0.68 1.52 0.02; W(s) -1.21 -1.15 0.02"}}, "run_times": ["a search for a fragment's poses with the learned potential PET-MAD (70 atoms): 210 s on 16 vCPUs (Intel Xeon).", "a search for a step's saddles with the learned potential PET-MAD (70 atoms): 967 s on 16 vCPUs (Intel Xeon).", "rev-vdW-DF2 search for a saddle and its ends in our DFT code, with the learned potential PET-MAD choosing the steps (70 atoms): 1,878 s on 16 vCPUs (Intel Xeon).", "rev-vdW-DF2 relaxation of a slab in our DFT code (64 atoms): 78 s on 16 vCPUs (Intel Xeon).", "rev-vdW-DF2 single point on a slab in our DFT code, with a search for lower electronic states, 3 runs (64 to 70 atoms): 35 to 853 s each on 16 vCPUs (AMD EPYC, Intel Xeon).", "r²SCAN+rVV10 single point on a slab in our DFT code, with a search for lower electronic states, 2 runs (64 to 70 atoms): 196 to 336 s each on 16 vCPUs (Intel Xeon).", "optB88-vdW single point on a slab in our DFT code, with a search for lower electronic states, 2 runs (64 to 70 atoms): 75 to 164 s each on 16 vCPUs (AMD EPYC, Intel Xeon).", "RPBE single point on a slab in our DFT code, with a search for lower electronic states, 2 runs (64 to 70 atoms): 36 to 39 s each on 16 vCPUs (AMD EPYC).", "searches for saddles and their ends with a learned potential, and not DFT (70 atoms): 13 s on one shared H100.", "rev-vdW-DF2 force constants of an adsorbate by finite differences in our DFT code (70 atoms): 1,242 s on 16 vCPUs (Intel Xeon)."]}